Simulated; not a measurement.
{"formula": "C17H15NO5", "space_group": "P-1", "property": "relaxed structure and formation energy", "method": {"name": "r²SCAN+rVV10", "program": "dft", "known_error": "On molecular and organic crystals with hydrogen in our tests, none with a Hubbard U, it put 14 formation energies 0.1 eV per atom below their measured enthalpies, and made volumes 5% too small, on average. Its competing phases and elements may have used any of our builds. Put on one zero, their energies agreed within 0.13 meV per atom in nine of ten, but about one magnetic run in fifty ended in another state."}, "notes": ["The hull is built from a list of measured and predicted phases of these elements, in the same method. Most of those were relaxed by a learned potential and then loosely by DFT, which in a few left the potential's cell as it was.", "The formation energy leaves out zero-point energy, which matters with so much hydrogen.", "The cohesive energy is relative to free atoms, and not to free molecules.", "An organic compound can lie far above the hull and still keep, since its bonds change only over high barriers.", "The groups are judged by their atoms' distances, and leave out bonds to metals.", "A label such as C1 counts that element's sites, in the structure's order.", "The formation energy is relative to graphite, H₂ molecules, O₂ molecules and N₂ molecules.", "Our list of phases has no other structure of this formula, so none was compared."], "caution": "Some of these results are doubtful; see the notes after them.", "structure": {"cell": {"a": 7.196, "b": 7.777, "c": 13.086, "alpha": 84.88, "beta": 77.4, "gamma": 77.84}, "sites": [["C", "2i", 0.0499, 0.1956, 0.146], ["C", "2i", 0.0543, 0.2591, 0.2412], ["C", "2i", 0.1026, 0.0167, 0.1294], ["C", "2i", 0.113, 0.1446, 0.3225], ["C", "2i", 0.1167, 0.2169, 0.4207], ["C", "2i", 0.1594, 0.9045, 0.2106], ["C", "2i", 0.1664, 0.964, 0.306], ["C", "2i", 0.211, 0.1282, 0.4934], ["C", "2i", 0.206, 0.2075, 0.5921], ["C", "2i", 0.2941, 0.1013, 0.6767], ["C", "2i", 0.3016, 0.1981, 0.7607], ["C", "2i", 0.3107, 0.3902, 0.9293], ["C", "2i", 0.361, 0.917, 0.6821], ["C", "2i", 0.3712, 0.118, 0.847], ["C", "2i", 0.4095, 0.6356, 0.6109], ["C", "2i", 0.4318, 0.8372, 0.77], ["C", "2i", 0.4352, 0.9355, 0.8521], ["H", "2i", 0.0052, 0.2856, 0.0838], ["H", "2i", 0.0149, 0.3993, 0.2538], ["H", "2i", 0.0396, 0.3519, 0.4338], ["H", "2i", 0.103, 0.9634, 0.0559], ["H", "2i", 0.1573, 0.4165, 0.9241], ["H", "2i", 0.2094, 0.8694, 0.3664], ["H", "2i", 0.2486, 0.3384, 0.7545], ["H", "2i", 0.2933, -0.0037, 0.4811], ["H", "2i", 0.3245, 0.4342, 1.0034], ["H", "2i", 0.3329, 0.5819, 0.6841], ["H", "2i", 0.3916, 0.4599, 0.864], ["H", "2i", 0.3671, 0.5867, 0.5459], ["H", "2i", 0.4338, 0.403, 0.394], ["H", "2i", 0.4892, 0.6971, 0.7732], ["H", "2i", 0.4914, 0.8742, 0.9198], ["O", "2i", 0.129, 0.3634, 0.6065], ["O", "2i", 0.1706, 0.6607, 0.1192], ["O", "2i", 0.2978, 0.6208, 0.2571], ["O", "2i", 0.3511, 0.8219, 0.6026], ["O", "2i", 0.3881, 0.2063, 0.9289], ["N", "2i", 0.2129, 0.7158, 0.1947]], "relaxed_in": "r²SCAN+rVV10", "before_relaxation": {"source": "a measured one from the Crystallography Open Database", "space_group": "P-1", "cell": {"a": 7.501, "b": 7.996, "c": 13.247, "alpha": 86.51, "beta": 80.34, "gamma": 76.33}, "sites": [["C", "2i", 0.0533, 0.1924, 0.1481], ["C", "2i", 0.0601, 0.2562, 0.2423], ["C", "2i", 0.1005, 0.0188, 0.1314], ["C", "2i", 0.1165, 0.1442, 0.3217], ["C", "2i", 0.1243, 0.2147, 0.4202], ["C", "2i", 0.1555, 0.9097, 0.2105], ["C", "2i", 0.1649, 0.968, 0.3047], ["C", "2i", 0.2057, 0.1294, 0.4942], ["C", "2i", 0.2091, 0.2093, 0.5912], ["C", "2i", 0.292, 0.1058, 0.6771], ["C", "2i", 0.3017, 0.2027, 0.76], ["C", "2i", 0.3137, 0.3918, 0.93], ["C", "2i", 0.3553, 0.9266, 0.6826], ["C", "2i", 0.3704, 0.1252, 0.8458], ["C", "2i", 0.4035, 0.6513, 0.607], ["C", "2i", 0.4256, 0.8499, 0.77], ["C", "2i", 0.4318, 0.9474, 0.8506], ["H", "2i", 0.0161, 0.2685, 0.0956], ["H", "2i", 0.0268, 0.3743, 0.2524], ["H", "2i", 0.0666, 0.33, 0.4311], ["H", "2i", 0.0956, 0.976, 0.0684], ["H", "2i", 0.1848, 0.4158, 0.9228], ["H", "2i", 0.2033, 0.8906, 0.3564], ["H", "2i", 0.2609, 0.3219, 0.7571], ["H", "2i", 0.2636, 0.0137, 0.4852], ["H", "2i", 0.3259, 0.4357, 0.9937], ["H", "2i", 0.3335, 0.6072, 0.6656], ["H", "2i", 0.3805, 0.4461, 0.8744], ["H", "2i", 0.3836, 0.6044, 0.5459], ["H", "2i", 0.4667, 0.3808, 0.3876], ["H", "2i", 0.4688, 0.731, 0.7735], ["H", "2i", 0.4772, 0.8943, 0.9086], ["O", "2i", 0.1435, 0.3629, 0.6023], ["O", "2i", 0.1699, 0.6714, 0.1172], ["O", "2i", 0.2826, 0.6283, 0.2583], ["O", "2i", 0.3449, 0.8328, 0.6025], ["O", "2i", 0.3872, 0.2122, 0.9285], ["N", "2i", 0.2059, 0.722, 0.1951]]}}, "values": {"formation_energy_eV_per_atom": -0.149, "energy_above_hull_meV_per_atom": 330, "cohesive_energy_eV_per_atom": 5.02, "band_gap_eV": 1.59, "gap_is_direct": false, "least_direct_gap_eV": 1.67, "density_g_per_cm3": 1.49, "volume_Å3_per_atom": 9.18, "magnetic_order": "none", "covalent_groups_of_non_metals_per_formula_unit": {"C17H15NO5": 1}, "dimensions_of_bonding": 0, "is_polar": false, "nearest_neighbours_Å": {"C–H": 1.08, "C–O": 1.23, "O–N": 1.23, "C–C": 1.35}, "neighbours": {"C1, C2, C3, C5, C7, C8, C11, C16 and C17": "1 H at 1.08 to 1.09 Å and 2 C at 1.35 to 1.47 Å (C–C–C 118 to 124°)", "C4 and C10": "3 C at 1.40 to 1.49 Å", "C6": "2 C at 1.38 and 1.39 Å and 1 N at 1.46 Å", "C9, C13 and C14": "1 O at 1.23 to 1.36 Å and 2 C at 1.38 to 1.49 Å", "C12 and C15": "3 H at 1.09 to 1.10 Å and 1 O at 1.42 Å", "H1, H2, H3, H4, H5, H6, H7, H8, H9, H10, H11, H12, H13, H14 and H15": "1 C at 1.08 to 1.10 Å", "O1": "1 C at 1.23 Å", "O2 and O3": "1 N at 1.23 Å", "O4 and O5": "2 C at 1.35 to 1.42 Å (117 to 118° apart)", "N": "2 O at 1.23 Å (124° apart) and 1 C at 1.46 Å"}, "lowest_mixture_of_other_formulas": [{"formula": "C", "share_of_atoms": 0.434}, {"formula": "H2O", "space_group": "R-3", "share_of_atoms": 0.316, "formation_energy_eV_per_atom": -1.067, "structure_is_from": "the Materials Project"}, {"formula": "NH3·H2O", "space_group": "Pbca", "share_of_atoms": 0.184, "formation_energy_eV_per_atom": -0.675}, {"formula": "CH4", "space_group": "I-43m", "share_of_atoms": 0.066, "formation_energy_eV_per_atom": -0.258, "structure_is_from": "the Materials Project"}], "energy_above_that_mixture_meV_per_atom": 330}, "measured": ["Measured at an unlisted temperature: a = 7.501 Å, b = 7.996 Å, c = 13.247 Å, α = 86.51°, β = 80.34° and γ = 76.33° (Fun et al., Acta Crystallographica E, 2011; COD 2232356). The relaxed volume is 8.3% smaller. In the measured cell, the relaxed fractional coordinates put every atom but H within 0.14 Å of its measured place, and every H within 0.31 Å. A measured place of H is often rough, above all where it was found with X-rays, which hardly see H and put it too near the atom that it is bonded to."], "notes_on_the_results": {"notes": ["DFT reaches this structure both by itself and after a learned potential has taken the relaxation's first steps. No distortion of lower symmetry was looked for, except any that an order of spins or orbitals brings, so the crystal may be unstable against one.", "Its volume ends 8% smaller than in the measured structure from which it began. The calculation leaves out thermal and zero-point expansion.", "The strongest bonds, judged by their lengths, form separate C₁₇H₁₅O₅N groups, and the shortest contact between those is H–H at 2.18 Å. Between atoms other than H it is O–N at 3.12 Å.", "No moments survive from a start with parallel spins.", "The band gap is indirect, from the zone-boundary point k = (0.5, 0.5, 0.5) to the zone-boundary point k = (0.5, 0, 0). The least direct gap lies at the zone-boundary point k = (0.5, 0, 0.5). Here k is in the reciprocal axes of the conventional cell.", "In our tests on crystals of molecules, so narrow a gap in r²SCAN+rVV10 was typically 25 to 40% narrower than HSE06's, which may itself be too narrow."]}, "run_times": {"relaxation_and_ground_state": ["The learned potential PET-MAD, first guess at the structure, which DFT may not use (76 atoms): 45 s on 4 vCPUs (AMD EPYC).", "r²SCAN+rVV10 single point, 2 runs (76 atoms, 12 k-points, spin-polarised): 19 to 28 s each on 16 vCPUs (Intel Xeon).", "r²SCAN+rVV10 relaxation, 5 runs (76 atoms): from 14 s (18 k-points, 2 steps) to 62 s (12 k-points, 16 steps) on 16 vCPUs, summing to 3.1 min.", "r²SCAN+rVV10 single point with band energies, 2 runs (76 atoms, 18 k-points): 70 s (bands at 51 k-points) and 71 s (bands at 95 k-points) on 16 vCPUs (Intel Xeon).", "Together these used 1.7 vCPU-hours."]}}